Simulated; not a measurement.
{"formula": "AgCuHgSiS4", "space_group": "I-4", "property": "elastic stiffness", "method": {"name": "r²SCAN, from the stresses under strains of about 1% with the atoms relaxed, at 0 K", "program": "dft", "known_error": "In our tests of r²SCAN on semiconductors and insulators without moments, the bulk modulus was typically 6% from the measured one (167 crystals), and the shear modulus 4%, mostly too high (57)."}, "notes": ["The constants are the independent ones, in Voigt's notation, with x along a and y in the plane of a and b.", "The first three moduli are a polycrystal's, as Hill's means of Reuss's and Voigt's bounds, and they give the sound speeds and the Debye temperature. The hydrostatic bulk modulus is a single crystal's, in the limit of zero pressure. The minimum conductivity is Cahill's estimate of what vibrations alone would carry in the same solid fully disordered, at high temperature, and isn't the crystal's.", "An elastically stable crystal can still have unstable vibrations.", "The values leave out spin–orbit coupling.", "The remaining notes are on the crystal's structure and ground state.", "r²SCAN puts Cu's and Ag's filled d levels too high, so such a compound's gap is typically 0.6 to 1.1 eV too narrow, and can close."], "values": {"bulk_modulus_GPa": 71.7, "shear_modulus_GPa": 22.3, "young_modulus_GPa": 60.6, "poisson_ratio": 0.36, "elastically_stable": true, "elastic_constants_GPa": {"C11": 94.7, "C12": 64.3, "C13": 61.1, "C33": 85.1, "C44": 28.3, "C66": 32.5, "C16": -0.9}, "density_g_per_cm3": 5.3, "hydrostatic_bulk_modulus_GPa": 71.5, "bulk_modulus_bounds_GPa": [71.5, 71.9], "shear_modulus_bounds_GPa": [20.9, 23.7], "universal_anisotropy_index": 0.67, "bulk_over_shear_modulus": 3.22, "young_moduli_along_x_y_z_GPa": [42.6, 42.6, 38.1], "linear_compressibilities_along_x_y_z_per_TPa": [3.96, 3.96, 6.07], "longitudinal_sound_speed_km_per_s": 4.38, "transverse_sound_speed_km_per_s": 2.05, "mean_sound_speed_km_per_s": 2.31, "debye_temperature_K": 250, "minimum_lattice_thermal_conductivity_W_per_m_K": 0.63}, "structure": {"cell": {"a": 5.574, "c": 10.658}, "sites": [["Ag", "2a", 0, 0, 0], ["Cu", "2b", 0, 0, 0.5], ["Hg", "2c", 0, 0.5, 0.25], ["Si", "2d", 0, 0.5, 0.75], ["S", "8g", 0.1969, 0.2662, 0.6278]], "relaxed_in": "r²SCAN", "starting_structure": "a calculated one from the Open Quantum Materials Database"}, "ground_state": {"method": "r²SCAN", "program": "dft", "energy_above_hull_meV_per_atom": 7, "magnetic_order": "none"}, "run_times": {"this_property": ["r²SCAN relaxation in a fixed cell for the elastic constants, 5 runs (8 atoms, 432 k-points): from 10 s (1 step) to 4.5 min (7 steps) on 16 vCPUs (AMD EPYC), summing to 11 min.", "r²SCAN single point for the elastic constants (8 atoms, 432 k-points): 15 s on 4 vCPUs (AMD EPYC).", "Together these used 2.9 vCPU-hours."]}}